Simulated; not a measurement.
{"material": "Ti₅Si₃ on AlGaSb₂(001)", "family": "semiconductors under one contact", "design": {"semiconductor": "AlGaSb2", "face": "(001)", "contact": "Ti5Si3"}, "name": "Ti₅Si₃ on AlGaSb₂(001)", "semiconductor": "AlGaSb2", "semiconductor_face": "(001)", "contact": "Ti5Si3", "contact_structure": "Mn₅Si₃ type", "contact_space_group": "P6_3/mcm", "spin": "none, so any magnetic order is left out", "terminating_element": null, "segregated_element": null, "method": "Periodic cells of alternating semiconductor and contact, each with two interfaces and its own orientation of the contact, which takes the strain. The learned potential PET-MAD chose each cell's endings and arrangement. Our DFT code then relaxed all but the semiconductor's middle in r²SCAN (PAW, 480 eV). A barrier joins r²SCAN's Fermi level to the bulk's HSE06 band edges through the electrostatic potential in that middle, with spin–orbit coupling in the valence edge. It and the interface energy are means of the cell's two interfaces. The interface energy is against the bulk semiconductor and the strained contact, whose strain energy is the learned potential's, at the chemical potentials given, which are in the middle of any range that is left free, and against the pure element for any added atoms. That with no reservoir has each cell at the potentials that favour it least, of those that the two crystals allow with the difference between the two mixed elements held as given. A relaxation has settled once its forces are under 0.12 eV/Å and the next step promises under 0.03 eV, or once they are under 0.35 eV/Å and two steps have gained under 0.03 eV.", "check_against_measurements": {"summary": "The calculated electron barriers were compared with 84 published values, for cleanly laid metals and a few silicides on 16 semiconductors, and their difference between two semiconductors under one contact was 0.42 eV off (root mean square), or 0.38 eV without two partly finished cases. Diamond, SiC, GaN and ZnO were then set aside, as their barriers had been 0.6 to 1.2 eV off in separate checks of changing the contact, and on the other eleven it was 0.30 eV off, against 0.58 eV for predicting none, with barriers that were 0.16 eV too low on average, and nearly 0.4 eV on ZnS, ZnTe and CdTe. The difference between two contacts on one III–V crystal was worse than predicting none, and so was that between two nitrides or other such compounds on Si or Ge. On Ge, counting a later comparison, six of the seven contacts that were calculated under 0.35 eV measure 0.49 to 0.60. The ordered alloys, InAs, GaSb, AlSb, AlP, BP, BAs, BeTe, CdSe, the polar faces of CdS, compound contacts on any of these but Si and Ge, hole barriers, interface energies and the effect of changing the face are unchecked.", "properties": {"electron barrier": {"bar": "missed, with an error in a change of 0.42 eV, against a bar of 0.40 and 1.50 for predicting no change, once two partly finished cases are counted", "least_change_taken_as_resolved": "0.45 eV"}}, "failed": {"a barrier's change between two contacts on one III–V crystal": "an error in a change of 0.22 eV, against a bar of 0.40 and 0.17 for predicting no change", "a barrier's change between two nitrides or other such compounds on Si or Ge": "an error in a change of 0.36 eV, against a bar of 0.40 and 0.26 for predicting no change"}}, "notes": ["every interface is clean and at 0 K; the search lets the outer 3 to 4 Å of each crystal mix, which for a reactive metal can take up most or all of the contact, as that may be only 11 Å thick", "the search is short and can miss the lowest arrangement, and the barriers have no image lowering or band bending", "the k-mesh is shifted to leave out the zone's centre, so states at a band's very edge aren't sampled; a negative barrier means that the Fermi level lies in the band, and its size is rough", "VASP supplied the band edges' small steps from the k-mesh to the true extrema, and the spin–orbit shift", "the two mixed elements' chemical potentials differ as the energies of formation of AlSb and GaSb do, or as nearly as the contact allows", "AlGaSb₂ is an ordered crystal, which stands for the alloy with equal parts", "a parent compound's calculated gap is 0.2 to 0.4 eV too narrow, so this crystal's is probably narrower than the real alloy's"], "caution": "Some of these results are doubtful; see the notes after them.", "electron_barrier_eV": 0.57, "hole_barrier_eV": 0.28, "hse06_band_gap_eV": 0.85, "interface_energy_J_per_m2": 0.99, "interface_energy_with_no_reservoir_J_per_m2": 1.8, "values_are": "means over the cells", "cells_without_a_result": 0, "barrier_standard_error_eV": 0.11, "barrier_standard_error_is": "from these cells' scatter", "chemical_potentials_against_the_elements_eV": {"Al": -0.3, "Ga": -0.23, "Sb": -0.23, "Ti": -0.65, "Si": -1.08}, "cells": [{"contact_face": "(10-10)", "contact_strains_percent": [3.7, -3.7], "area_angstrom2": 114.0, "formula": "Al26Ga24Sb54Si42Ti89", "electron_barrier_eV": 0.67, "hole_barrier_eV": 0.17, "interface_energy_J_per_m2": 0.99, "rough_electron_barriers_at_the_semiconductors_upper_and_lower_faces_from_the_field_in_its_middle_eV": [0.77, 0.58], "k_mesh": [4, 2, 1], "largest_force_eV_per_angstrom": 0.063, "relaxation_settled": true, "thickest_mixed_layer_angstrom": 0.4, "contact_atoms": 131, "contact_atoms_over_3.6_angstrom_from_the_semiconductors": 94, "structure_from_the_learned_potential": {"lattice_angstrom": [[8.716, 0.0, 0.0], [0.0, 13.075, 0.0], [-1.229, 6.393, 43.712]], "species": ["Si", "Si", "Ti", "Ti", "Si", "Si", "Si", "Si", "Ti", "Ti", "Ti", "Ti", "Ti", "Ti", "Ti", "Ti", "Ti", "Ti", "Al", "Ti", "Ti", "Ti", "Ti", "Ti", "Sb", "Sb", "Sb", "Sb", "Sb", "Sb", "Al", "Al", "Al", "Al", "Al", "Al", "Sb", "Sb", "Sb", "Sb", "Sb", "Sb", "Ga", "Ga", "Ga", "Ga", "Ga", "Ga", "Sb", "Sb", "Sb", "Sb", "Sb", "Sb", "Al", "Al", "Al", "Al", "Al", "Al", "Sb", "Sb", "Sb", "Sb", "Sb", "Sb", "Ga", "Ga", "Ga", "Ga", "Ga", "Ga", "Sb", "Sb", "Sb", "Sb", "Sb", "Sb", "Al", "Al", "Al", "Al", "Al", "Al", "Sb", "Sb", "Sb", "Sb", "Sb", "Sb", "Ga", "Ga", "Ga", "Ga", "Ga", "Ga", "Sb", "Sb", "Sb", "Sb", "Sb", "Sb", "Al", "Al", "Al", "Al", "Al", "Al", "Sb", "Sb", "Sb", "Sb", "Sb", "Sb", "Ga", "Al", "Ga", "Ga", "Ga", "Ga", "Ga", "Sb", "Sb", "Sb", "Sb", "Sb", "Sb", "Ti", "Ti", "Ti", "Ti", "Ti", "Ti", "Ti", "Ti", "Ti", "Ti", "Ti", "Ti", "Si", "Si", "Si", "Ti", "Ti", "Ti", "Si", "Ti", "Ti", "Si", "Ti", "Si", "Ti", "Ti", "Ti", "Ti", "Ti", "Ti", "Ti", "Ti", "Ti", "Ti", "Ti", "Ti", "Si", "Si", "Si", "Si", "Si", "Si", "Si", "Si", "Si", "Si", "Si", "Si", "Ti", "Ti", "Ti", "Ti", "Ti", "Ti", "Ti", "Ti", "Ti", "Ti", "Ti", "Ti", "Si", "Si", "Si", "Si", "Si", "Si", "Ti", "Ti", "Ti", "Ti", "Ti", "Ti", "Ti", "Ti", "Ti", "Ti", "Ti", "Ti", "Ti", "Ti", "Ti", "Ti", "Ti", "Ti", "Si", "Si", "Si", "Si", "Si", "Si", "Si", "Si", "Si", "Si", "Si", "Si", "Ti", "Ti", "Ti", "Ti", "Ti", "Ti", "Ti", "Ti", "Ti", "Ti", "Ti", "Ti"], "cartesian_positions_angstrom": [[0.125, 7.224, -15.336], [8.61, 10.221, -15.337], [0.625, 4.431, -15.26], [8.116, 13.01, -15.258], [2.848, 5.843, -15.236], [5.888, 11.6, -15.237], [3.076, 2.87, -15.21], [5.66, 1.498, -15.21], [2.382, 8.671, -15.216], [6.356, 8.774, -15.216], [3.486, 0.025, -15.194], [5.25, 4.342, -15.189], [7.228, 6.218, -13.734], [1.502, 11.235, -13.731], [1.492, 1.835, -13.643], [7.233, 2.538, -13.632], [4.301, 6.986, -13.576], [4.434, 10.467, -13.575], [0.007, 8.725, -13.33], [1.416, 6.547, -13.213], [7.321, 10.905, -13.212], [2.86, 4.374, -13.064], [5.872, 13.076, -13.065], [4.366, 2.188, -12.951], [0.201, 4.229, -12.469], [8.528, 0.149, -12.466], [3.234, 12.855, -12.312], [5.496, 4.598, -12.31], [2.539, 8.855, -12.231], [6.196, 8.601, -12.226], [2.27, 2.827, -10.842], [6.446, 1.539, -10.836], [6.135, 11.714, -10.749], [2.586, 5.723, -10.746], [2.014, 11.009, -10.634], [6.701, 6.442, -10.629], [8.718, 2.178, -9.346], [8.428, 10.935, -9.315], [0.292, 6.494, -9.315], [4.359, 2.182, -9.225], [4.208, 10.902, -9.116], [4.51, 6.541, -9.113], [0.015, 0.033, -7.738], [8.701, 4.319, -7.737], [8.716, 8.714, -7.781], [4.326, 0.035, -7.664], [4.389, 4.328, -7.664], [4.357, 8.722, -7.638], [6.537, 13.075, -6.152], [6.537, 4.358, -6.152], [6.537, 8.716, -6.152], [2.179, 0.0, -6.152], [2.179, 4.358, -6.152], [2.179, 8.716, -6.152], [6.537, 10.896, -4.608], [6.537, 2.179, -4.608], [6.537, 6.537, -4.608], [2.179, 10.896, -4.608], [2.179, 2.179, -4.608], [2.179, 6.537, -4.608], [0.0, 10.896, -3.064], [8.716, 2.179, -3.064], [8.716, 6.537, -3.064], [4.358, 10.896, -3.064], [4.358, 2.179, -3.064], [4.358, 6.537, -3.064], [0.0, 0.0, -1.532], [8.716, 4.358, -1.532], [8.716, 8.716, -1.532], [4.358, 0.0, -1.532], [4.358, 4.358, -1.532], [4.358, 8.716, -1.532], [6.537, 13.075, 0.0], [6.537, 4.358, 0.0], [6.537, 8.716, 0.0], [2.179, 0.0, 0.0], [2.179, 4.358, 0.0], [2.179, 8.716, 0.0], [6.537, 10.896, 1.544], [6.537, 2.179, 1.544], [6.537, 6.537, 1.544], [2.179, 10.896, 1.544], [2.179, 2.179, 1.544], [2.179, 6.537, 1.544], [0.0, 10.896, 3.088], [8.716, 2.179, 3.088], [8.716, 6.537, 3.088], [4.358, 10.896, 3.088], [4.358, 2.179, 3.088], [4.358, 6.537, 3.088], [0.0, 0.0, 4.62], [8.716, 4.358, 4.62], [8.716, 8.716, 4.62], [4.358, 0.0, 4.62], [4.358, 4.358, 4.62], [4.358, 8.716, 4.62], [6.537, 13.075, 6.152], [6.537, 4.358, 6.152], [6.537, 8.716, 6.152], [2.179, 0.0, 6.152], [2.179, 4.358, 6.152], [2.179, 8.716, 6.152], [6.693, 10.858, 7.669], [6.45, 2.187, 7.634], [6.667, 6.57, 7.746], [2.268, 10.896, 7.677], [1.996, 2.207, 7.711], [2.158, 6.496, 7.762], [4.262, 2.448, 9.108], [4.508, 10.775, 9.16], [4.433, 6.53, 9.198], [0.122, 10.82, 9.258], [8.49, 2.148, 9.287], [0.049, 6.494, 9.465], [3.912, 0.091, 10.162], [8.273, 12.987, 10.852], [3.988, 8.621, 10.832], [4.928, 4.466, 10.887], [7.789, 4.219, 10.982], [1.106, 8.76, 11.016], [2.039, 12.77, 11.59], [1.984, 6.138, 12.632], [1.483, 2.27, 12.653], [5.021, 1.788, 12.65], [7.159, 6.745, 12.67], [7.831, 10.523, 12.684], [4.235, 11.021, 12.776], [6.138, 4.254, 13.238], [4.575, 6.432, 13.267], [3.041, 8.584, 13.302], [7.602, 2.047, 13.345], [0.306, 12.944, 13.488], [1.666, 10.753, 13.525], [6.169, 12.546, 13.793], [3.293, 3.832, 13.766], [0.21, 4.649, 13.887], [5.966, 9.032, 13.887], [0.245, 8.158, 13.978], [3.213, 0.347, 14.115], [4.735, 4.916, 15.446], [4.455, 7.887, 15.475], [7.398, 3.544, 15.482], [2.294, 6.389, 15.494], [5.226, 2.08, 15.502], [6.906, 6.387, 15.507], [7.591, 0.574, 15.519], [1.101, 2.034, 15.515], [8.109, 10.798, 15.533], [1.82, 9.215, 15.559], [3.979, 10.706, 15.568], [1.608, 12.249, 15.599], [6.018, 12.448, 17.114], [0.232, 8.069, 17.155], [3.144, 3.724, 17.081], [6.056, 9.053, 17.11], [0.241, 4.717, 17.122], [3.155, 0.36, 17.182], [3.153, 8.561, 17.662], [6.047, 4.222, 17.616], [0.224, 12.939, 17.658], [1.684, 10.739, 17.732], [4.597, 6.388, 17.668], [7.498, 2.052, 17.69], [4.216, 10.956, 18.078], [7.115, 6.605, 18.048], [1.31, 2.262, 18.048], [7.87, 10.544, 18.06], [2.078, 6.171, 18.043], [4.982, 1.839, 18.053], [7.108, 0.073, 19.447], [1.311, 8.775, 19.468], [4.211, 4.422, 19.429], [4.989, 8.35, 19.451], [7.88, 4.01, 19.441], [2.066, 12.717, 19.47], [4.592, 12.935, 19.818], [7.505, 8.572, 19.815], [1.69, 4.217, 19.811], [6.047, 10.751, 19.891], [0.238, 6.392, 19.871], [3.14, 2.037, 19.875], [3.131, 10.252, 20.388], [6.038, 5.895, 20.362], [0.224, 1.547, 20.365], [0.244, 11.245, 20.381], [3.156, 6.882, 20.366], [6.06, 2.537, 20.372], [7.416, 10.056, 22.0], [1.606, 5.705, 21.994], [4.51, 1.346, 21.993], [4.676, 11.446, 22.002], [7.582, 7.082, 21.992], [1.77, 2.734, 21.991], [6.876, 12.893, 21.988], [1.067, 8.53, 22.007], [3.97, 4.182, 21.982], [5.217, 8.608, 22.0], [8.122, 4.258, 21.983], [2.313, 12.975, 22.002], [0.226, 1.544, 23.61], [3.131, 10.258, 23.631], [6.028, 5.906, 23.616], [0.255, 11.242, 23.62], [3.15, 6.892, 23.627], [6.055, 2.532, 23.611], [6.046, 10.751, 24.118], [0.235, 6.399, 24.115], [3.14, 2.039, 24.108], [4.601, 12.934, 24.185], [7.498, 8.572, 24.176], [1.679, 4.217, 24.182], [7.128, 0.059, 24.521], [1.301, 8.785, 24.55], [4.197, 4.435, 24.528], [2.084, 12.717, 24.537], [4.98, 8.364, 24.548], [7.871, 4.016, 24.52], [1.315, 2.237, 25.936], [4.219, 10.955, 25.955], [7.114, 6.614, 25.931], [7.885, 10.531, 25.931], [2.064, 6.192, 25.952], [4.968, 1.836, 25.936], [7.5, 2.038, 26.253], [1.697, 10.748, 26.297], [4.585, 6.401, 26.295], [0.254, 12.923, 26.33], [3.14, 8.574, 26.35], [6.024, 4.225, 26.326], [6.041, 12.438, 26.831], [0.229, 8.084, 26.889], [3.115, 3.728, 26.861], [3.171, 0.346, 26.866], [6.055, 9.065, 26.892], [0.242, 4.712, 26.831]]}, "structure_relaxed_in_r2scan": {"lattice_angstrom": [[8.716, 0.0, 0.0], [0.0, 13.075, 0.0], [-1.226, 6.389, 43.713]], "species": ["Si", "Si", "Ti", "Ti", "Si", "Si", "Si", "Si", "Ti", "Ti", "Ti", "Ti", "Ti", "Ti", "Ti", "Ti", "Ti", "Ti", "Al", "Ti", "Ti", "Ti", "Ti", "Ti", "Sb", "Sb", "Sb", "Sb", "Sb", "Sb", "Al", "Al", "Al", "Al", "Al", "Al", "Sb", "Sb", "Sb", "Sb", "Sb", "Sb", "Ga", "Ga", "Ga", "Ga", "Ga", "Ga", "Sb", "Sb", "Sb", "Sb", "Sb", "Sb", "Al", "Al", "Al", "Al", "Al", "Al", "Sb", "Sb", "Sb", "Sb", "Sb", "Sb", "Ga", "Ga", "Ga", "Ga", "Ga", "Ga", "Sb", "Sb", "Sb", "Sb", "Sb", "Sb", "Al", "Al", "Al", "Al", "Al", "Al", "Sb", "Sb", "Sb", "Sb", "Sb", "Sb", "Ga", "Ga", "Ga", "Ga", "Ga", "Ga", "Sb", "Sb", "Sb", "Sb", "Sb", "Sb", "Al", "Al", "Al", "Al", "Al", "Al", "Sb", "Sb", "Sb", "Sb", "Sb", "Sb", "Ga", "Al", "Ga", "Ga", "Ga", "Ga", "Ga", "Sb", "Sb", "Sb", "Sb", "Sb", "Sb", "Ti", "Ti", "Ti", "Ti", "Ti", "Ti", "Ti", "Ti", "Ti", "Ti", "Ti", "Ti", "Si", "Si", "Si", "Ti", "Ti", "Ti", "Si", "Ti", "Ti", "Si", "Ti", "Si", "Ti", "Ti", "Ti", "Ti", "Ti", "Ti", "Ti", "Ti", "Ti", "Ti", "Ti", "Ti", "Si", "Si", "Si", "Si", "Si", "Si", "Si", "Si", "Si", "Si", "Si", "Si", "Ti", "Ti", "Ti", "Ti", "Ti", "Ti", "Ti", "Ti", "Ti", "Ti", "Ti", "Ti", "Si", "Si", "Si", "Si", "Si", "Si", "Ti", "Ti", "Ti", "Ti", "Ti", "Ti", "Ti", "Ti", "Ti", "Ti", "Ti", "Ti", "Ti", "Ti", "Ti", "Ti", "Ti", "Ti", "Si", "Si", "Si", "Si", "Si", "Si", "Si", "Si", "Si", "Si", "Si", "Si", "Ti", "Ti", "Ti", "Ti", "Ti", "Ti", "Ti", "Ti", "Ti", "Ti", "Ti", "Ti"], "cartesian_positions_angstrom": [[0.109, 7.242, -15.324], [8.619, 10.201, -15.326], [0.642, 4.428, -15.269], [8.088, 13.014, -15.27], [2.87, 5.819, -15.238], [5.861, 11.621, -15.24], [3.067, 2.869, -15.204], [5.663, 1.497, -15.204], [2.37, 8.68, -15.222], [6.36, 8.763, -15.223], [3.501, 0.017, -15.214], [5.228, 4.35, -15.212], [7.292, 6.18, -13.704], [1.437, 11.262, -13.704], [1.488, 1.819, -13.636], [7.24, 2.548, -13.635], [4.289, 7.011, -13.599], [4.44, 10.431, -13.599], [0.007, 8.722, -13.289], [1.42, 6.544, -13.213], [7.31, 10.899, -13.212], [2.882, 4.366, -13.053], [5.845, 13.076, -13.053], [4.363, 2.183, -12.92], [0.219, 4.202, -12.487], [8.509, 0.168, -12.488], [3.218, 12.839, -12.363], [5.511, 4.601, -12.36], [2.542, 8.859, -12.265], [6.189, 8.582, -12.266], [2.27, 2.805, -10.838], [6.451, 1.558, -10.837], [6.134, 11.706, -10.749], [2.585, 5.731, -10.748], [1.984, 10.999, -10.665], [6.727, 6.443, -10.657], [8.718, 2.181, -9.338], [8.432, 10.932, -9.288], [0.284, 6.502, -9.288], [4.36, 2.181, -9.234], [4.193, 10.896, -9.131], [4.521, 6.542, -9.126], [0.011, 0.042, -7.718], [8.706, 4.317, -7.717], [8.716, 8.717, -7.742], [4.33, 0.022, -7.658], [4.386, 4.338, -7.658], [4.358, 8.721, -7.64], [6.537, 13.075, -6.152], [6.537, 4.358, -6.152], [6.537, 8.716, -6.152], [2.179, 0.0, -6.152], [2.179, 4.358, -6.152], [2.179, 8.716, -6.152], [6.537, 10.896, -4.608], [6.537, 2.179, -4.608], [6.537, 6.537, -4.608], [2.179, 10.896, -4.608], [2.179, 2.179, -4.608], [2.179, 6.537, -4.608], [0.0, 10.896, -3.064], [8.716, 2.179, -3.064], [8.716, 6.537, -3.064], [4.358, 10.896, -3.064], [4.358, 2.179, -3.064], [4.358, 6.537, -3.064], [0.0, 0.0, -1.532], [8.716, 4.358, -1.532], [8.716, 8.716, -1.532], [4.358, 0.0, -1.532], [4.358, 4.358, -1.532], [4.358, 8.716, -1.532], [6.537, 13.075, 0.0], [6.537, 4.358, 0.0], [6.537, 8.716, 0.0], [2.179, 0.0, 0.0], [2.179, 4.358, 0.0], [2.179, 8.716, 0.0], [6.537, 10.896, 1.544], [6.537, 2.179, 1.544], [6.537, 6.537, 1.544], [2.179, 10.896, 1.544], [2.179, 2.179, 1.544], [2.179, 6.537, 1.544], [0.0, 10.896, 3.088], [8.716, 2.179, 3.088], [8.716, 6.537, 3.088], [4.358, 10.896, 3.088], [4.358, 2.179, 3.088], [4.358, 6.537, 3.088], [0.0, 0.0, 4.62], [8.716, 4.358, 4.62], [8.716, 8.716, 4.62], [4.358, 0.0, 4.62], [4.358, 4.358, 4.62], [4.358, 8.716, 4.62], [6.537, 13.075, 6.152], [6.537, 4.358, 6.152], [6.537, 8.716, 6.152], [2.179, 0.0, 6.152], [2.179, 4.358, 6.152], [2.179, 8.716, 6.152], [6.686, 10.853, 7.672], [6.477, 2.188, 7.639], [6.684, 6.573, 7.746], [2.245, 10.901, 7.685], [2.019, 2.21, 7.717], [2.151, 6.494, 7.754], [4.292, 2.459, 9.13], [4.497, 10.773, 9.172], [4.437, 6.522, 9.188], [0.103, 10.785, 9.288], [8.517, 2.164, 9.309], [0.066, 6.496, 9.487], [3.913, 0.092, 10.15], [8.34, 12.98, 10.838], [4.01, 8.585, 10.825], [4.906, 4.49, 10.909], [7.777, 4.213, 11.013], [1.149, 8.73, 11.056], [2.082, 12.798, 11.637], [1.975, 6.126, 12.622], [1.475, 2.287, 12.685], [4.984, 1.782, 12.682], [7.175, 6.746, 12.678], [7.787, 10.541, 12.703], [4.246, 11.04, 12.793], [6.132, 4.253, 13.262], [4.575, 6.448, 13.274], [3.037, 8.585, 13.284], [7.573, 2.043, 13.34], [0.297, 12.951, 13.49], [1.656, 10.752, 13.478], [6.142, 12.55, 13.864], [3.297, 3.851, 13.741], [0.2, 4.666, 13.911], [5.972, 9.036, 13.915], [0.254, 8.155, 13.981], [3.189, 0.385, 14.151], [4.716, 4.923, 15.449], [4.448, 7.897, 15.474], [7.405, 3.533, 15.487], [2.309, 6.397, 15.484], [5.246, 2.095, 15.516], [6.882, 6.377, 15.503], [7.59, 0.594, 15.529], [1.09, 2.025, 15.518], [8.121, 10.808, 15.538], [1.816, 9.236, 15.545], [3.954, 10.71, 15.56], [1.609, 12.229, 15.59], [6.018, 12.456, 17.12], [0.23, 8.079, 17.15], [3.135, 3.724, 17.084], [6.052, 9.05, 17.116], [0.236, 4.712, 17.13], [3.149, 0.352, 17.191], [3.145, 8.563, 17.654], [6.043, 4.226, 17.608], [0.224, 12.935, 17.651], [1.678, 10.737, 17.734], [4.591, 6.393, 17.666], [7.498, 2.054, 17.702], [4.221, 10.953, 18.07], [7.119, 6.606, 18.037], [1.316, 2.253, 18.044], [7.852, 10.554, 18.05], [2.066, 6.176, 18.028], [4.97, 1.846, 18.046], [7.11, 0.069, 19.457], [1.312, 8.771, 19.476], [4.209, 4.422, 19.437], [4.982, 8.356, 19.456], [7.87, 4.017, 19.452], [2.061, 12.717, 19.48], [4.591, 12.936, 19.813], [7.501, 8.574, 19.806], [1.684, 4.216, 19.802], [6.043, 10.751, 19.897], [0.235, 6.392, 19.874], [3.14, 2.039, 19.881], [3.137, 10.248, 20.362], [6.042, 5.896, 20.332], [0.229, 1.544, 20.34], [0.23, 11.245, 20.351], [3.143, 6.885, 20.335], [6.047, 2.542, 20.349], [7.434, 10.049, 21.998], [1.623, 5.7, 21.992], [4.528, 1.342, 21.994], [4.654, 11.451, 22.002], [7.56, 7.089, 21.989], [1.751, 2.737, 21.992], [6.858, 12.888, 21.991], [1.049, 8.525, 22.006], [3.952, 4.177, 21.985], [5.228, 8.614, 21.997], [8.134, 4.26, 21.985], [2.327, 12.977, 22.004], [0.232, 1.541, 23.637], [3.138, 10.253, 23.652], [6.036, 5.9, 23.639], [0.243, 11.246, 23.641], [3.138, 6.894, 23.647], [6.045, 2.534, 23.638], [6.045, 10.749, 24.105], [0.234, 6.398, 24.101], [3.138, 2.038, 24.102], [4.598, 12.934, 24.187], [7.497, 8.571, 24.178], [1.679, 4.215, 24.182], [7.127, 0.057, 24.517], [1.305, 8.779, 24.543], [4.2, 4.43, 24.525], [2.076, 12.72, 24.534], [4.972, 8.368, 24.539], [7.868, 4.018, 24.514], [1.314, 2.234, 25.944], [4.222, 10.95, 25.952], [7.121, 6.614, 25.934], [7.874, 10.53, 25.936], [2.057, 6.197, 25.949], [4.965, 1.838, 25.944], [7.498, 2.037, 26.252], [1.691, 10.747, 26.303], [4.588, 6.4, 26.301], [0.249, 12.918, 26.345], [3.139, 8.574, 26.365], [6.028, 4.23, 26.341], [6.042, 12.431, 26.828], [0.232, 8.087, 26.88], [3.12, 3.721, 26.854], [3.159, 0.354, 26.857], [6.045, 9.058, 26.878], [0.236, 4.716, 26.827]]}}, {"contact_face": "(11-21)", "contact_strains_percent": [-2.5, -4.4], "area_angstrom2": 76.0, "formula": "Al17Ga16Sb36Si24Ti49", "electron_barrier_eV": 0.46, "hole_barrier_eV": 0.38, "interface_energy_J_per_m2": 0.99, "rough_electron_barriers_at_the_semiconductors_upper_and_lower_faces_from_the_field_in_its_middle_eV": [0.52, 0.41], "k_mesh": [4, 4, 1], "largest_force_eV_per_angstrom": 0.074, "relaxation_settled": true, "thickest_mixed_layer_angstrom": 0.5, "contact_atoms": 73, "contact_atoms_over_3.6_angstrom_from_the_semiconductors": 47, "structure_from_the_learned_potential": {"lattice_angstrom": [[8.716, 0.0, 0.0], [0.0, 8.716, 0.0], [1.479, 1.016, 40.173]], "species": ["Ti", "Si", "Si", "Si", "Ti", "Ti", "Si", "Si", "Si", "Ti", "Ti", "Ti", "Ti", "Ti", "Ti", "Ti", "Ti", "Sb", "Sb", "Al", "Sb", "Sb", "Ti", "Al", "Al", "Al", "Al", "Sb", "Sb", "Sb", "Sb", "Ga", "Ga", "Ga", "Ga", "Sb", "Sb", "Sb", "Sb", "Al", "Al", "Al", "Al", "Sb", "Sb", "Sb", "Sb", "Ga", "Ga", "Ga", "Ga", "Sb", "Sb", "Sb", "Sb", "Al", "Al", "Al", "Al", "Sb", "Sb", "Sb", "Sb", "Ga", "Ga", "Ga", "Ga", "Sb", "Sb", "Sb", "Sb", "Al", "Al", "Al", "Al", "Sb", "Sb", "Sb", "Sb", "Ga", "Ga", "Ga", "Ga", "Sb", "Sb", "Sb", "Sb", "Ti", "Ti", "Ti", "Ti", "Ti", "Ti", "Ti", "Si", "Si", "Ti", "Si", "Ti", "Ti", "Si", "Si", "Si", "Ti", "Ti", "Ti", "Ti", "Ti", "Ti", "Ti", "Ti", "Si", "Si", "Si", "Ti", "Ti", "Si", "Si", "Si", "Ti", "Ti", "Ti", "Ti", "Ti", "Ti", "Ti", "Ti", "Si", "Si", "Si", "Ti", "Ti", "Si", "Si", "Si", "Ti", "Ti", "Ti", "Ti", "Ti", "Ti", "Ti"], "cartesian_positions_angstrom": [[5.942, 4.604, -16.458], [7.807, 2.987, -16.047], [4.366, 6.504, -16.019], [4.132, 2.788, -15.651], [4.5, 0.263, -15.514], [1.587, 3.193, -15.524], [1.948, 0.653, -15.452], [1.709, 5.689, -15.202], [7.035, 0.434, -15.177], [0.133, 7.562, -14.675], [8.012, 4.796, -14.349], [6.044, 6.826, -14.084], [4.003, 4.724, -14.075], [6.03, 2.493, -13.987], [2.952, 7.448, -13.984], [0.106, 1.814, -13.938], [2.992, 1.888, -13.454], [1.575, 4.056, -12.634], [4.809, 0.19, -12.582], [7.441, 8.702, -12.48], [6.273, 4.644, -12.098], [1.42, 8.661, -12.016], [0.036, 6.333, -12.041], [3.762, 6.228, -11.751], [6.661, 2.145, -10.972], [2.136, 2.185, -10.638], [6.666, 6.919, -10.444], [4.452, 2.235, -9.312], [0.32, 6.428, -9.241], [8.665, 2.192, -9.173], [4.35, 6.627, -9.178], [0.005, -0.077, -7.734], [-0.016, 4.363, -7.655], [4.334, 0.134, -7.681], [4.374, 4.368, -7.714], [6.537, 8.716, -6.152], [6.537, 4.358, -6.152], [2.179, 0.0, -6.152], [2.179, 4.358, -6.152], [6.537, 6.537, -4.608], [6.537, 2.179, -4.608], [2.179, 6.537, -4.608], [2.179, 2.179, -4.608], [8.716, 6.537, -3.064], [0.0, 2.179, -3.064], [4.358, 6.537, -3.064], [4.358, 2.179, -3.064], [0.0, 0.0, -1.532], [0.0, 4.358, -1.532], [4.358, 0.0, -1.532], [4.358, 4.358, -1.532], [6.537, 8.716, 0.0], [6.537, 4.358, 0.0], [2.179, 0.0, 0.0], [2.179, 4.358, 0.0], [6.537, 6.537, 1.544], [6.537, 2.179, 1.544], [2.179, 6.537, 1.544], [2.179, 2.179, 1.544], [8.716, 6.537, 3.088], [0.0, 2.179, 3.088], [4.358, 6.537, 3.088], [4.358, 2.179, 3.088], [0.0, 0.0, 4.62], [0.0, 4.358, 4.62], [4.358, 0.0, 4.62], [4.358, 4.358, 4.62], [6.537, 8.716, 6.152], [6.537, 4.358, 6.152], [2.179, 0.0, 6.152], [2.179, 4.358, 6.152], [6.636, 6.543, 7.71], [6.397, 2.169, 7.695], [2.243, 6.519, 7.68], [2.101, 2.191, 7.694], [0.127, 6.979, 9.142], [8.59, 2.322, 9.194], [4.438, 6.364, 9.267], [4.228, 2.138, 9.305], [0.095, 4.694, 10.393], [3.988, 8.555, 10.71], [4.663, 4.255, 10.986], [8.59, 1.571, 11.69], [1.544, 8.146, 11.928], [2.103, 4.078, 12.346], [7.275, 5.667, 12.382], [6.024, 0.556, 12.384], [4.232, 2.509, 13.159], [4.636, 5.35, 13.542], [7.17, 2.937, 13.552], [3.569, 8.318, 13.833], [1.362, 1.67, 13.861], [7.969, 8.153, 13.947], [1.246, 6.194, 13.986], [5.583, 7.257, 14.991], [0.356, 3.768, 15.013], [7.28, 5.457, 15.073], [5.397, 3.607, 15.227], [2.878, 4.017, 15.23], [5.818, 1.084, 15.24], [3.298, 1.491, 15.402], [3.096, 6.492, 15.693], [8.28, 1.259, 15.728], [1.436, 8.335, 16.173], [7.257, 7.649, 16.881], [0.756, 5.444, 16.887], [1.487, 2.532, 16.901], [4.354, 8.393, 16.902], [5.122, 5.449, 16.971], [7.25, 3.318, 16.972], [4.376, 2.56, 17.55], [6.24, 1.026, 17.953], [2.84, 4.421, 17.956], [2.534, 0.716, 18.346], [2.946, 6.916, 18.404], [0.015, 1.13, 18.412], [0.435, 7.337, 18.542], [5.427, 7.084, 18.902], [0.18, 3.612, 18.899], [7.321, 5.506, 19.236], [4.432, 4.718, 19.939], [6.532, 2.616, 19.942], [1.56, 5.492, 19.963], [7.302, 8.464, 19.962], [4.435, 0.526, 20.003], [2.338, 2.613, 20.0], [1.553, 8.452, 20.664], [3.437, 6.89, 21.028], [8.694, 1.61, 21.035], [8.437, 6.63, 21.371], [0.113, 4.101, 21.501], [5.924, 7.022, 21.516], [6.316, 4.504, 21.594], [2.606, 4.217, 21.989], [6.04, 0.781, 22.007], [4.481, 2.661, 22.396], [1.587, 1.879, 23.007], [3.682, 8.519, 23.013], [7.395, 2.67, 23.036], [4.499, 5.606, 23.045], [1.601, 6.374, 23.035], [8.218, 8.476, 23.125]]}, "structure_relaxed_in_r2scan": {"lattice_angstrom": [[8.716, 0.0, 0.0], [0.0, 8.716, 0.0], [1.542, 1.044, 40.177]], "species": ["Ti", "Si", "Si", "Si", "Ti", "Ti", "Si", "Si", "Si", "Ti", "Ti", "Ti", "Ti", "Ti", "Ti", "Ti", "Ti", "Sb", "Sb", "Al", "Sb", "Sb", "Ti", "Al", "Al", "Al", "Al", "Sb", "Sb", "Sb", "Sb", "Ga", "Ga", "Ga", "Ga", "Sb", "Sb", "Sb", "Sb", "Al", "Al", "Al", "Al", "Sb", "Sb", "Sb", "Sb", "Ga", "Ga", "Ga", "Ga", "Sb", "Sb", "Sb", "Sb", "Al", "Al", "Al", "Al", "Sb", "Sb", "Sb", "Sb", "Ga", "Ga", "Ga", "Ga", "Sb", "Sb", "Sb", "Sb", "Al", "Al", "Al", "Al", "Sb", "Sb", "Sb", "Sb", "Ga", "Ga", "Ga", "Ga", "Sb", "Sb", "Sb", "Sb", "Ti", "Ti", "Ti", "Ti", "Ti", "Ti", "Ti", "Si", "Si", "Ti", "Si", "Ti", "Ti", "Si", "Si", "Si", "Ti", "Ti", "Ti", "Ti", "Ti", "Ti", "Ti", "Ti", "Si", "Si", "Si", "Ti", "Ti", "Si", "Si", "Si", "Ti", "Ti", "Ti", "Ti", "Ti", "Ti", "Ti", "Ti", "Si", "Si", "Si", "Ti", "Ti", "Si", "Si", "Si", "Ti", "Ti", "Ti", "Ti", "Ti", "Ti", "Ti"], "cartesian_positions_angstrom": [[5.893, 4.584, -16.46], [7.775, 2.977, -16.048], [4.345, 6.502, -16.036], [4.087, 2.768, -15.663], [4.465, 0.257, -15.527], [1.546, 3.182, -15.516], [1.917, 0.643, -15.486], [1.66, 5.682, -15.209], [7.01, 0.44, -15.201], [0.111, 7.569, -14.71], [7.996, 4.773, -14.337], [6.002, 6.819, -14.11], [3.964, 4.714, -14.097], [6.004, 2.506, -14.03], [2.901, 7.459, -14.033], [0.087, 1.797, -13.955], [2.975, 1.876, -13.464], [1.538, 4.011, -12.612], [4.768, 0.163, -12.588], [7.404, 8.675, -12.502], [6.226, 4.652, -12.083], [1.397, 8.691, -12.048], [0.068, 6.36, -12.083], [3.721, 6.223, -11.78], [6.698, 2.172, -10.995], [2.178, 2.177, -10.63], [6.764, 6.889, -10.389], [4.498, 2.234, -9.291], [0.445, 6.433, -9.223], [8.686, 2.192, -9.161], [4.39, 6.622, -9.206], [0.005, -0.087, -7.727], [-0.015, 4.378, -7.654], [4.338, 0.115, -7.683], [4.382, 4.373, -7.702], [6.537, 8.716, -6.152], [6.537, 4.358, -6.152], [2.179, 0.0, -6.152], [2.179, 4.358, -6.152], [6.537, 6.537, -4.608], [6.537, 2.179, -4.608], [2.179, 6.537, -4.608], [2.179, 2.179, -4.608], [8.716, 6.537, -3.064], [0.0, 2.179, -3.064], [4.358, 6.537, -3.064], [4.358, 2.179, -3.064], [0.0, 0.0, -1.532], [0.0, 4.358, -1.532], [4.358, 0.0, -1.532], [4.358, 4.358, -1.532], [6.537, 8.716, 0.0], [6.537, 4.358, 0.0], [2.179, 0.0, 0.0], [2.179, 4.358, 0.0], [6.537, 6.537, 1.544], [6.537, 2.179, 1.544], [2.179, 6.537, 1.544], [2.179, 2.179, 1.544], [8.716, 6.537, 3.088], [0.0, 2.179, 3.088], [4.358, 6.537, 3.088], [4.358, 2.179, 3.088], [0.0, 0.0, 4.62], [0.0, 4.358, 4.62], [4.358, 0.0, 4.62], [4.358, 4.358, 4.62], [6.537, 8.716, 6.152], [6.537, 4.358, 6.152], [2.179, 0.0, 6.152], [2.179, 4.358, 6.152], [6.633, 6.527, 7.71], [6.412, 2.172, 7.711], [2.22, 6.523, 7.675], [2.121, 2.189, 7.703], [0.104, 7.038, 9.125], [8.615, 2.343, 9.215], [4.419, 6.356, 9.27], [4.242, 2.13, 9.328], [0.106, 4.752, 10.391], [3.988, 8.542, 10.732], [4.636, 4.254, 11.001], [8.599, 1.587, 11.714], [1.554, 8.131, 11.966], [2.074, 4.095, 12.399], [7.261, 5.655, 12.397], [5.993, 0.586, 12.397], [4.216, 2.51, 13.208], [4.632, 5.328, 13.545], [7.153, 2.931, 13.591], [3.564, 8.319, 13.862], [1.382, 1.639, 13.864], [7.955, 8.136, 13.918], [1.209, 6.235, 14.021], [5.566, 7.223, 15.015], [0.334, 3.748, 15.021], [7.248, 5.414, 15.106], [5.377, 3.584, 15.264], [2.862, 4.026, 15.246], [5.813, 1.063, 15.252], [3.31, 1.507, 15.425], [3.09, 6.503, 15.701], [8.283, 1.26, 15.696], [1.455, 8.362, 16.2], [7.283, 7.651, 16.865], [0.76, 5.46, 16.889], [1.485, 2.519, 16.898], [4.344, 8.393, 16.908], [5.106, 5.434, 16.986], [7.235, 3.293, 16.988], [4.37, 2.554, 17.569], [6.231, 1.014, 17.982], [2.829, 4.407, 17.991], [2.536, 0.719, 18.377], [2.954, 6.913, 18.414], [0.016, 1.133, 18.414], [0.444, 7.345, 18.533], [5.44, 7.092, 18.897], [0.193, 3.621, 18.891], [7.334, 5.515, 19.231], [4.442, 4.733, 19.942], [6.548, 2.626, 19.94], [1.563, 5.511, 19.972], [7.322, 8.465, 19.972], [4.447, 0.521, 20.015], [2.336, 2.626, 20.008], [1.539, 8.44, 20.668], [3.448, 6.902, 21.038], [8.707, 1.618, 21.039], [8.441, 6.633, 21.392], [0.125, 4.11, 21.495], [5.934, 7.03, 21.51], [6.326, 4.512, 21.589], [2.62, 4.227, 21.992], [6.052, 0.791, 22.002], [4.511, 2.691, 22.377], [1.609, 1.905, 22.987], [3.721, 8.525, 23.009], [7.418, 2.691, 23.033], [4.519, 5.624, 23.054], [1.612, 6.379, 23.034], [8.228, 8.502, 23.11]]}}], "notes_on_the_results": {"notes": ["the search could add or remove atoms at the chemical potentials given, as if from a reservoir, and the interface energy includes what that gained; had the two crystals been their only source, with pure elements left over or the alloy's proportions shifted, the same cells would give 1.80 J/m², or less if those elements reacted in turn", "along (001) this ordered alloy is a stack of pure planes, and the search tried only three of each face's four endings, so which parent compound's layer meets the contact, and a surplus of up to a plane, may come from that limit or from only a slight preference"]}, "run_times": ["structure search with the learned potential PET-MAD, 2 runs (142 to 235 atoms): 1,040 to 1,609 s each on 16 vCPUs (AMD EPYC).", "r²SCAN relaxation in our DFT code (235 atoms): 220 s on 60 vCPUs (AMD EPYC).", "r²SCAN single point in our DFT code (235 atoms): 598 s on 60 vCPUs (AMD EPYC).", "r²SCAN relaxation in our DFT code (142 atoms): 451 s on 16 vCPUs (Intel Xeon).", "r²SCAN single point in our DFT code (142 atoms): 239 s on 16 vCPUs (Intel Xeon)."]}